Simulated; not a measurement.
{"formula": "CrBe2", "space_group": "P6_3/mmc", "property": "relaxed structure and formation energy", "method": {"name": "r²SCAN", "program": "dft", "known_error": "On alloys and other crystals with few anions or none in our tests, it missed measured formation enthalpies by 0.05 eV per atom and volumes by 1.5% on average. Its competing phases and elements may have used one too. Put on one zero, their energies agreed within 0.13 meV per atom in nine of ten, but about one magnetic run in fifty ended in another state."}, "notes": ["A learned potential took the relaxation's first steps, and DFT finished it. No distortion of lower symmetry was looked for, except any that an order of spins or orbitals brings, so the crystal may be unstable against one.", "The hull is built from a list of measured and predicted phases of these elements, in the same method. Most of those were relaxed by a learned potential and then loosely by DFT, which in a few left the potential's cell as it was.", "In our tests the cohesive energies of 22 transition metals missed by 0.4 eV per atom on average, and a compound carries its elements' errors in proportion.", "A label such as Be1 counts that element's sites, in the structure's order.", "The formation energy is relative to antiferromagnetic bcc Cr and hcp Be.", "A real form can lie above another if it is made at high pressure or temperature. DFT can also misrank two forms, as r²SCAN puts rutile above anatase, and hcp Co above bcc.", "r²SCAN puts the magnetic metals Cr, Fe and Co too low in energy beside many of their compounds, so one that has been made can seem unstable, most of all where that element is among its competing phases. In our tests, the formation energies of CoSb, Co₂P, Zr₂Co, HfCo₂, FeGe, FeSi and Cr₃Si lay about 0.1 to 0.2 eV per atom above measured ones, but those of Pt's alloys with Cr or Fe (CrPt₃, FePt, FePt₃ and Fe₃Pt) lay about as far below.", "In an intermetallic compound, boride, carbide or silicide of a transition metal, the gap in r²SCAN can be too wide as well as too narrow.", "r²SCAN can choose the wrong magnetic order, or give one to a crystal that really has none."], "structure": {"cell": {"a": 4.307, "c": 7.08}, "sites": [["Cr", "4f", "1/3", "2/3", 0.0646], ["Be", "2a", 0, 0, 0], ["Be", "6h", 0.8318, 0.6636, 0.25]], "relaxed_in": "r²SCAN", "before_relaxation": {"source": "a calculated one from the Materials Project", "space_group": "P6_3/mmc", "cell": {"a": 4.313, "c": 7.1}, "sites": [["Cr", "4f", "1/3", "2/3", 0.0644], ["Be", "2a", 0, 0, 0], ["Be", "6h", 0.8316, 0.6632, 0.25]]}}, "values": {"formation_energy_eV_per_atom": -0.266, "energy_above_hull_meV_per_atom": 12, "cohesive_energy_eV_per_atom": 3.96, "band_gap_eV": 0.77, "gap_is_direct": true, "least_direct_gap_eV": 0.77, "density_g_per_cm3": 4.09, "volume_Å3_per_atom": 9.48, "magnetic_order": "antiferromagnetic", "kind_of_order_is_decided_in_this_method": true, "net_moment_μB_per_formula_unit": 0.0, "dimensions_of_bonding": 3, "is_polar": false, "nearest_neighbours_Å": {"Be–Be": 2.13, "Cr–Be": 2.52}, "neighbours": {"Cr": "12 Be (6 at 2.52, 3 at 2.53 and 3 at 2.55 Å) and 4 Cr (1 at 2.63 and 3 at 2.65 Å)", "Be1": "6 Be at 2.17 Å and 6 Cr at 2.53 Å [icosahedron]", "Be2": "6 Be (2 at 2.13 and 4 at 2.17 Å) and 6 Cr (4 at 2.52 and 2 at 2.55 Å) [icosahedron]"}, "lowest_mixture_of_other_formulas": [{"formula": "Cr6Be7", "space_group": "R-3m", "share_of_atoms": 0.64, "formation_energy_eV_per_atom": -0.119, "structure_is_from": "Alexandria"}, {"formula": "Cr2Be17", "space_group": "R-3m", "share_of_atoms": 0.36, "formation_energy_eV_per_atom": -0.07, "structure_is_from": "Alexandria"}], "energy_above_that_mixture_meV_per_atom": -165}, "measured": ["Measured: density 4.34 g/cm³ (X-ray density)."], "notes_on_the_results": {"notes": ["The crystal lies 12 meV per atom above another structure of this formula, one from our own calculations in space group Fd-3m. That structure has a formation energy of −0.278 eV per atom and 9.5 Å³ per atom, and is listed with 6 atoms in its primitive cell. On its own mesh of k-points, that structure's gap is 1.0 eV in r²SCAN (a full calculation may find another magnetic order, and a gap that differs by about 1 eV).", "The relaxed crystal is itself among the listed phases, one from the Materials Project, and the Materials Project or the COD lists a sample in its space group.", "The band gap is direct, at a point near k = (0.26, 0.26, 0). Here k is in the reciprocal axes of the conventional cell."]}, "run_times": {"relaxation_and_ground_state": ["r²SCAN single point, 19 runs (12 atoms): from 6 s (108 k-points, spin-polarised) to 20 s (486 k-points, spin-polarised, light settings) on 4 vCPUs (AMD EPYC), summing to 4.2 min.", "r²SCAN single point, 9 runs (spin-polarised, light settings): from 8 s (12 atoms, 600 k-points) to 19 s (24 atoms, 300 k-points) on 16 vCPUs (AMD EPYC), summing to 2.0 min.", "r²SCAN relaxation, 5 runs (12 atoms): from 7 s (486 k-points, 7 steps) to 11 s (486 k-points, spin-polarised, 7 steps) on 16 vCPUs (AMD EPYC), summing to 43 s.", "r²SCAN single point (12 atoms, 600 k-points, spin-polarised, light settings): 20 s on 16 vCPUs (AMD EPYC).", "r²SCAN single point with band energies (12 atoms, 486 k-points, bands at 114 k-points, spin-polarised): 15 s on 16 vCPUs (AMD EPYC).", "r²SCAN single point with band energies, 2 runs (12 atoms, 486 k-points, spin-polarised): 18 s (bands at 10 k-points) and 19 s (bands at 27 k-points) on 4 vCPUs (AMD EPYC).", "Together these used 72 vCPU-minutes."]}}